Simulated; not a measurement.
{"formula": "CaZr(SO4)3", "space_group": "R3c", "property": "phonon spectrum", "method": {"name": "harmonic phonons by finite displacements in r²SCAN", "program": "The DFT code for the forces and phonopy 4.13 for the interpolation, with our own scripts for the force constants and sums", "known_error": "In our tests of r²SCAN on insulators without moments, the highest optical frequency at Γ, without any longitudinal shift, was typically 1.3% from the measured one (91 crystals) and the entropy at 298 K 1.2% (62), with nine in ten within about 6 and 4%, but one soft polar mode was 30% too low."}, "notes": ["The force constants are from frozen waves at 4 distinct wavevectors, on a superlattice that is at least 17 Å across.", "The LO–TO splitting is from Born charges and ε∞ found by perturbation theory with r²SCAN.", "The sums over the modes are given whether or not the crystal survives to each temperature, and leave out anharmonicity and thermal expansion.", "An instability between the calculated wavevectors could be missed, as could a weak one to a uniform strain.", "The Debye temperature is that of a Debye spectrum with the same mean frequency, and can lie far from the usual one, which rests on the sound waves.", "The dispersion's lines are in the reciprocal axes of the conventional cell, and run from Γ up to the wave that doubles the primitive cell. A point with * is interpolated, which is least sure for the lowest branches, and can make a real mode imaginary. At ζ = 0 the longitudinal modes have their shift for that direction. Only the lowest and the highest modes are listed, and … stands for the rest.", "Wavevectors q are in the reciprocal axes of the conventional cell.", "The remaining notes are on the crystal's structure and ground state.", "The gap in r²SCAN is typically 20 to 30% too narrow, by our tests."], "caution": "Some of these results are doubtful; see the notes after them.", "structure": {"cell": {"a": 8.993, "c": 23.618}, "sites": [["Ca", "6a", 0, 0, -0.0044], ["Zr", "6a", 0, 0, 0.2075], ["S", "18b", 0.0682, 0.3731, 0.2728], ["O", "18b", 0.0283, 0.2073, 0.5582], ["O", "18b", 0.0747, 0.2132, 0.2585], ["O", "18b", 0.0958, 0.4373, 0.6237], ["O", "18b", 0.1906, 0.4527, 0.3218]], "relaxed_in": "r²SCAN", "starting_structure": "a calculated one from the Materials Project"}, "values": {"has_imaginary_modes": null, "highest_frequency_cm-1": 1355, "optical_frequencies_at_gamma_cm-1": [39, 39, 50, 69, 69, 86, 93, 93, 94, 94, 99, 99, 112, 112, 120, 122, 122, 126, 130, 130, 137, 147, 147, 153, 164, 164, 178, 178, 179, 192, 224, 234, 234, 260, 265, 265, 270, 271, 271, 279, 279, 289, 297, 297, 343, 413, 413, 432, 432, 434, 437, 440, 440, 446, 446, 450, 450, 581, 581, 587, 592, 592, 594, 606, 606, 621, 621, 621, 622, 648, 650, 650, 659, 659, 660, 937, 937, 944, 945, 945, 1000, 1000, 1009, 1022, 1022, 1068, 1169, 1169, 1174, 1178, 1180, 1180, 1246, 1262, 1262, 1275, 1284, 1284, 1355], "frequencies_at_zone_boundary_cm-1": {"q = (1/2, 0, 1/2)": [24, 24, 51, 51, 54, 54, 73, 73, 80, 80, 86, 86, 100, 100, 108, 108, 120, 120, 124, 124, 134, 134, 140, 140, 157, 157, 164, 164, 172, 172, 194, 194, 195, 195, 204, 204, 255, 255, 263, 263, 273, 273, 292, 292, 296, 296, 363, 363, 416, 416, 428, 428, 432, 432, 443, 443, 446, 446, 451, 451, 583, 583, 588, 588, 595, 595, 613, 613, 616, 616, 622, 622, 651, 651, 654, 654, 660, 660, 937, 937, 943, 943, 1001, 1001, 1010, 1010, 1029, 1029, 1108, 1108, 1172, 1172, 1190, 1190, 1225, 1225, 1268, 1268, 1275, 1275, 1340, 1340], "q = (0, 1/2, 1)": [38, 44, 45, 48, 50, 60, 61, 69, 69, 78, 79, 82, 88, 92, 94, 106, 107, 110, 113, 116, 129, 138, 139, 146, 149, 151, 158, 166, 170, 174, 176, 183, 198, 225, 237, 244, 260, 267, 268, 270, 274, 278, 288, 291, 294, 295, 326, 332, 418, 421, 422, 425, 429, 435, 442, 444, 447, 448, 451, 452, 581, 586, 588, 592, 593, 594, 607, 616, 617, 620, 621, 621, 649, 650, 651, 658, 659, 661, 938, 942, 943, 944, 1002, 1003, 1013, 1014, 1019, 1027, 1090, 1117, 1172, 1178, 1182, 1192, 1217, 1232, 1264, 1276, 1277, 1283, 1329, 1344], "q = (0, 0, 3/2)": [52, 52, 64, 64, 64, 64, 77, 77, 77, 77, 85, 85, 96, 96, 96, 96, 119, 119, 130, 130, 130, 130, 140, 140, 161, 161, 161, 161, 164, 164, 196, 196, 196, 196, 200, 200, 264, 264, 264, 264, 266, 266, 293, 293, 293, 293, 371, 371, 422, 422, 422, 422, 436, 436, 443, 443, 443, 443, 450, 450, 587, 587, 587, 587, 592, 592, 614, 614, 614, 614, 621, 621, 655, 655, 655, 655, 655, 655, 940, 940, 940, 940, 1012, 1012, 1012, 1012, 1020, 1020, 1114, 1114, 1174, 1174, 1174, 1174, 1227, 1227, 1274, 1274, 1274, 1274, 1342, 1342]}, "dispersion_cm-1": {"(ζ, 0, 0)": {"ζ = 0": [0, 0, 0, 39, 39, 50, 69, 69, 86, 93, 93, 94, 94, 99, 99, 112, 112, 120, 122, 123, 126, "…", 1264, 1275, 1284, 1319, 1355], "ζ = 3/4*": [34, 42, 48, 54, 57, 58, 67, 69, 79, 85, 87, 93, 94, 97, 103, "…", 1273, 1275, 1280, 1334, 1345], "ζ = 3/2": [38, 44, 45, 48, 50, 60, 61, 69, 69, 78, 79, 82, 88, 92, 94, "…", 1276, 1277, 1283, 1329, 1344]}, "(ζ, ζ, 0)": {"ζ = 0": [0, 0, 0, 39, 39, 50, 69, 69, 86, 93, 93, 94, 94, 99, 99, 112, 112, 120, 122, 123, 126, "…", 1264, 1275, 1284, 1319, 1355], "ζ = 1/3*": [21, 40, 44, 49, 54, 59, 61, 68, 72, 81, 83, 88, 91, 97, 105, "…", 1272, 1275, 1279, 1338, 1338], "ζ = 1/2": [38, 44, 45, 48, 50, 60, 61, 69, 69, 78, 79, 82, 88, 92, 94, "…", 1276, 1277, 1283, 1329, 1344]}, "(0, 0, ζ)": {"ζ = 0": [0, 0, 0, 39, 39, 50, 69, 69, 86, 93, 94, 94, 94, 99, 99, 112, 112, 122, 122, 122, 126, 130, 130, 139, "…", 1246, 1262, 1262, 1284, 1284, 1325, 1355], "ζ = 3/4*": [41, 42, 42, 52, 52, 53, 67, 67, 87, 88, 88, 88, 92, 100, 100, 109, 109, 120, 120, 125, 128, 132, 132, "…", 1241, 1266, 1266, 1281, 1281, 1330, 1352], "ζ = 3/2": [52, 52, 64, 64, 64, 64, 77, 77, 77, 77, 85, 85, 96, 96, 96, 96, 119, 119, 130, 130, 130, 130, 140, 140, 161, 161, 161, 161, 164, 164, 196, 196, 196, 196, 200, 200, 264, 264, 264, 264, 266, 266, 293, 293, 293, 293, "…", 1114, 1114, 1174, 1174, 1174, 1174, 1227, 1227, 1274, 1274, 1274, 1274, 1342, 1342]}}, "density_of_states": {"bin_width_cm-1": 100, "percent_of_modes": [14, 19, 13, 2, 12, 6, 12, 0, 0, 4, 6, 5, 6, 2]}, "mean_frequency_cm-1": 502, "mean_frequency_by_element_cm-1": {"Ca": 234, "Zr": 230, "S": 695, "O": 499}, "debye_temperature_of_the_mean_frequency_K": 963, "widest_gap_cm-1": 276, "branch_groups": [{"branches": 36, "range_cm-1": [0, 244], "kinetic_energy_percent": {"O": 71, "S": 13, "Zr": 11}}, {"branches": 10, "range_cm-1": [250, 297], "kinetic_energy_percent": {"O": 45, "Ca": 37, "Zr": 14}}, {"branches": 2, "range_cm-1": [326, 390], "kinetic_energy_percent": {"O": 65, "Zr": 18, "S": 11}}, {"branches": 12, "range_cm-1": [413, 452], "kinetic_energy_percent": {"O": 98}}, {"branches": 6, "range_cm-1": [581, 596], "kinetic_energy_percent": {"O": 73, "S": 26}}, {"branches": 6, "range_cm-1": [606, 623], "kinetic_energy_percent": {"O": 63, "S": 35}}, {"branches": 6, "range_cm-1": [647, 661], "kinetic_energy_percent": {"O": 71, "S": 27}}, {"branches": 4, "range_cm-1": [937, 945], "kinetic_energy_percent": {"O": 59, "S": 40}}, {"branches": 6, "range_cm-1": [993, 1050], "kinetic_energy_percent": {"O": 84, "S": 15}}, {"branches": 8, "range_cm-1": [1068, 1246], "kinetic_energy_percent": {"O": 71, "S": 29}}, {"branches": 4, "range_cm-1": [1262, 1284], "kinetic_energy_percent": {"O": 57, "S": 43}}, {"branches": 2, "range_cm-1": [1319, 1355], "kinetic_energy_percent": {"O": 57, "S": 43}}], "zero_point_energy_meV_per_atom": 93.4, "vibrational_free_energy_meV_per_atom": {"50 K": 93, "100 K": 91, "200 K": 80, "298 K": 63, "600 K": -19, "1000 K": -179}, "vibrational_entropy_J_per_K_mol_atoms": {"50 K": 2.4, "100 K": 6.4, "200 K": 13.5, "298 K": 19.3, "600 K": 32.4, "1000 K": 43.9}, "isochoric_heat_capacity_J_per_K_mol_atoms": {"50 K": 4.0, "100 K": 7.9, "200 K": 12.8, "298 K": 16.1, "600 K": 21.2, "1000 K": 23.4}, "isochoric_specific_heat_at_298_K_J_per_g_K": 0.652, "mean_on_site_force_constant_N_per_m": {"Ca": 154, "Zr": 382, "S": 1266, "O": 377}, "rms_displacement_along_one_axis_at_298_K_Å": null, "rms_displacement_along_one_axis_at_0_K_Å": null, "rms_displacement_by_axis_at_298_K_Å": null}, "ground_state": {"method": "r²SCAN", "program": "dft", "energy_above_hull_meV_per_atom": 2, "magnetic_order": "none"}, "notes_on_the_results": {"notes": ["The optical frequencies at Γ are without the shift of the longitudinal modes, which takes none above the highest.", "The zone's boundary is listed only where a wave doubles the cell. The softest mode there has 77% of its kinetic energy on O and 16% on S. O moves furthest.", "A mode at Γ or on the zone's boundary is too soft, beside the calculation's noise, to be sure of its frequency or that it's real, so the displacements are unsettled and may be far off, and the sums at 50 to 200 K are less sure than the rest."]}, "run_times": {"this_property": ["r²SCAN single point (34 atoms, 32 k-points): 30 s on 4 vCPUs (AMD EPYC).", "r²SCAN single point, 153 runs: from 11 s (34 atoms, 32 k-points) to 42 s (68 atoms, 16 k-points) on 16 vCPUs, summing to 65 min.", "r²SCAN DFPT permittivity and Born charges with their ground state (34 atoms, 16 k-points, further k-points of its own for the field's response): 23 s on 16 vCPUs (AMD EPYC).", "phonopy, phonon spectrum and thermal properties from given force constants (34 atoms): 9 s on 4 vCPUs (AMD EPYC).", "phonopy, phonon density of states from given force constants (34 atoms): 4 s on 4 vCPUs (AMD EPYC).", "phonopy, phonon dispersion from given force constants (34 atoms): 2 s on 4 vCPUs (AMD EPYC).", "Together these used 18 vCPU-hours."]}}